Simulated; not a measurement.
{"formula": "AlN", "space_group": "P6_3mc", "property": "quasiparticle band gap", "method": {"name": "G₀W₀ from r²SCAN, without phonons or spin–orbit coupling", "program": "dft", "known_error": "In our tests on 44 semiconductors without heavy atoms, none an oxide, G₀W₀ from r²SCAN missed the measured band gap by 0.15 eV on average, and was more often too wide."}, "notes": ["Excitons absorb light below this gap: by some tens of meV in a covalent semiconductor, by up to several tenths of an eV in an oxide, and by 1 to 4 eV where molecular ions or separate groups, such as NO₂⁻ or VO₄³⁻, hold them.", "The DFT code gives the quasiparticle levels, and our own scripts extrapolate them in plane waves and k-points and interpolate them onto a denser mesh of k-points."], "caution": "The crystal's structure or ground state is in some doubt; see the notes after the results.", "values": {"band_gap_eV": 6.36, "gap_type": "direct", "valence_top_at": "Γ", "conduction_bottom_at": "Γ", "least_direct_gap_eV": 6.36, "numerical_error_eV": 0.06, "quasiparticle_weight_at_valence_top": 0.8, "quasiparticle_weight_at_conduction_bottom": 0.83, "gap_between_the_same_states_in_r²SCAN_eV": 4.88, "gap_between_the_same_states_with_bare_exchange_eV": 13.0}, "measured": ["The measured band gap is 6.09 eV, at 10 K, by cathodoluminescence, on a homoepitaxial film, taken here to be of the form with space group P6_3mc (van Deurzen et al., arXiv:2305.10542, 2023).", "A measured gap includes the effects of vibrations and of spin–orbit coupling, which usually narrow it, and an optical one is lower again by the exciton's binding. Where the gap is indirect, a value that isn't said to be direct or indirect may be the lowest direct gap.", "Measured: band gap 6.28 eV.", "Measured: band gap 6.1 eV (wurtzite, 0 K).", "Measured: band gap 6.2 eV (2H, direct).", "Measured: band gap 6.0 eV (hexagonal).", "Measured: band gap 6.2 eV (adamantine, 300 K)."], "structure": {"cell": {"a": 3.107, "c": 4.978}, "sites": [["Al", "2b", "1/3", "2/3", 0], ["N", "2b", "1/3", "2/3", 0.3816]], "relaxed_in": "r²SCAN", "starting_structure": "a measured one from the Crystallography Open Database"}, "ground_state": {"method": "r²SCAN", "program": "dft", "energy_above_hull_meV_per_atom": 0, "band_gap_eV": 4.88, "magnetic_order": "none"}, "notes_on_the_results": {"notes": ["On 144 k-points, with the screening and the empty bands cut off at 100 eV, G₀W₀'s gap is an unconverged 6.12 eV. Extrapolating the mesh, from 75 and 144 points, changes that by −0.01 eV. Extrapolating the basis, by runs with harder PAW files and cutoffs of up to 600 eV on a coarser mesh, changes it by +0.26 eV. The numerical error is about ±0.06 eV, mostly from the basis.", "The remaining notes are on the crystal's structure and ground state.", "Only estimates put some other structures of this formula higher, so one may still be lower. They rest partly on a stored DFT result in the DFT code's r²SCAN, and partly on structures that a learned potential relaxed, and DFT didn't."]}, "run_times": {"this_property": ["G₀W₀@r²SCAN quasiparticle energies with their ground state, 6 runs (4 atoms): from 6 s (18 k-points, 102 bands, 100 eV screening cutoff) to 26 min (18 k-points, 1,405 bands, 600 eV screening cutoff) on 4 vCPUs (Intel Xeon), summing to 41 min.", "r²SCAN single point with band energies (4 atoms, 320 k-points, bands at 26 k-points): 3 s on 4 vCPUs (Intel Xeon).", "Together these used 2.8 vCPU-hours."]}}